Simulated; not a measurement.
{"formula": "SrMg2Ga2N4", "space_group": "Cm", "property": "band gap under pressure", "method": {"name": "r²SCAN, from cells of slightly less and more volume with the shape and atoms relaxed, at 0 K", "program": "dft", "known_error": "In our tests of r²SCAN on nine mostly stiff crystals without moments, the gap's dE/d ln V was on average 1.0 eV from the measured one and its dE/dP 7 meV per GPa, though a soft crystal's error per GPa can be many times that."}, "notes": ["The remaining notes are on the crystal's structure and ground state.", "The gap in r²SCAN is typically 20 to 30% too narrow, by our tests."], "structure": {"cell": {"a": 11.745, "b": 3.339, "c": 8.31, "beta": 134.86}, "sites": [["Sr", "2a", 0, 0, 0], ["Mg", "2a", 0.1823, 0, 0.5488], ["Mg", "2a", 0.6424, 0, 0.8178], ["Ga", "2a", 0.3727, 0, 0.1779], ["Ga", "2a", 0.8181, 0, 0.4563], ["N", "2a", 0.2605, 0, 0.8577], ["N", "2a", 0.4048, 0, 0.6373], ["N", "2a", 0.5976, 0, 0.3474], ["N", "2a", 0.785, 0, 0.1925]], "relaxed_in": "r²SCAN", "starting_structure": "a calculated one from the Materials Project"}, "values": {"gap_slope_with_pressure_meV_per_GPa": 47.2, "gap_slope_with_log_volume_eV": -6.1, "least_direct_gap_slope_with_log_volume_eV": -6.1, "hydrostatic_bulk_modulus_GPa": 129}, "ground_state": {"method": "r²SCAN", "program": "dft", "energy_above_hull_meV_per_atom": 0, "band_gap_eV": 2.31, "magnetic_order": "none"}, "notes_on_the_results": {"notes": ["With 2% less and more volume (steps of 0.02 in ln V), and the shape and atoms relaxed, the pressure changes by +2.70 and −2.47 GPa, which is a bulk modulus of 129 GPa. Each 1% of volume changes a by 0.34%, b by 0.31% and c by 0.34%, and the angles too.", "The r²SCAN gap changes by +122 meV when squeezed and by −122 meV when stretched, so dE/d ln V is −6.10 eV and dE/dP is 47.2 meV per GPa.", "The gap stays direct, so the least direct gap has nearly the same slope."]}, "run_times": {"this_property": ["r²SCAN relaxation in a fixed cell, 7 runs (9 atoms, 375 k-points): from 9 s (2 steps) to 27 s (5 steps) on 16 vCPUs (AMD EPYC), summing to 1.9 min.", "r²SCAN single point with band energies, 3 runs (9 atoms, 81 k-points, bands at 64 k-points): 14 to 15 s each on 4 vCPUs (AMD EPYC), summing to 44 s.", "Together these used 34 vCPU-minutes."]}}